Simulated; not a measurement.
{"material": "amorphous Al₃O₃N", "defect": "Ni in place of Al", "method": "These results are calculated by density functional theory, in the hybrid HSE06 unless a key names another functional. The film is modelled by 6 periodic cells, with no surface, which were chosen from 12 for a low energy and a wide gap. First the learned potential PET-MAD-S 1.6 quenched them from the melt at about 60 K/ps, with springs to keep hot anions from pairing. r²SCAN then aged each by keeping whichever of over 100 local disturbances lowered it, and r²SCAN+rVV10 relaxed it to zero stress. Plain r²SCAN then relaxed its atoms once more. Each site is a random Al atom of a cell. The film only relaxes about the defect, and isn't melted or annealed with it, so an impurity that was there during growth may be bonded otherwise. Our plane-wave PAW DFT code relaxed each charge at fixed volume and spin, first in r²SCAN (500 eV) from distorted starts and from the neighbouring charges' structures, and then in HSE06 (450 eV) from the best of those, at the k-point (¼, ¼, ¼), with Γ too for the band edges. Spin–orbit coupling and zero-point motion are left out. Charged cells have Kumagai and Oba's correction, and vertical levels that of Gake et al., both in our own code, with the film's dielectric constants from perturbation theory in r²SCAN, at Γ in one to three of its cells.", "known_error": "In our tests, mostly on vacancies, H and main-group guests in oxides and nitrides, a site's thermodynamic level in HSE06 moved by 0.05 eV in VASP at the same structures (root mean square), by 0.2 in a cell four times as large, and by 0.2 with 60% more starts, which moved a mean of six sites by 0.1. Most hardly moved, and a few by 1 eV or more. Those starts moved HSE06's vertical levels by 0.4 eV, and formation energies in both HSE06 and r²SCAN by 0.2, apart from two sites in Si₃N₄. Where we compared them, HSE06's gaps of such cells lay from about 1.5 eV under measured ones (SiO₂ and AlN) to about 1 over (Nb₂O₅), so whether a level near an edge is in a real film's gap isn't settled.", "check_against_measurements": "We found no measured level of an identified defect in an amorphous nitride. In HSE06, eleven vertical levels in amorphous oxides were 0.9 eV from measured absorption, photoemission and detrapping energies (root mean square), which misses our bar of 0.6, though an absorption also has the attraction that these leave out. The error in a change was 1.2 eV, against 2.1 for predicting none. HSE06's thermodynamic levels in two silicate glasses failed against redox potentials in melts: under 80% of pairs were in order, and changes were worse than predicting none. A melt compensates each charge and these cells don't, and the errors follow the defect's charge, by about 1 eV for each unit.", "definitions": "A level is the Fermi level at which two relaxed charges are equal in energy, whatever barrier lies between them. A vertical level keeps the atoms of its first charge, and has no attraction between electron and hole. Each method's edges are its own highest filled and lowest empty levels of the same cell with nothing added. They can be tail states, and they and the film's own traps can lie on the miscoordinated atoms that a fast quench leaves. U is the level at which a charge gains an electron less that at which it loses one. It is given only at sites where every carrier is on or beside the defect, and the spin on the Ni changes in both steps with no bond between anions made or broken, so its mean needn't be the difference of the mean levels. A carrier counts as spread if under about half of it lies in a sphere of 15 atoms' volume. So small a cell can't hold a shallow, hydrogen-like state. A state with no unpaired electron is spin-restricted. Each method has its own state of each charge, which is the lowest that it found, except that one with a spread carrier has to be 0.7 eV lower to count, and one with a carrier trapped elsewhere 0.5 eV. Charges that weren't tried can be lower, as the film itself can trap further carriers. A bond is any contact within 0.45 Å of the covalent radii's sum that no third atom bridges at over 80°. Formation energies have the Fermi level at the method's own valence edge, and exchange atoms with fcc Ni and fcc Al. They leave out what the glass itself gained, where undoing the defect shows a gain. If the Ni held all the change, its formal valence would be the charge plus 3. An atom's spin or share is that in its Voronoi cell.", "charges_tried": ["+1", "0", "−1", "−2"], "site": "5 of 6", "place_angstrom": [10.29, 10.41, 0.1], "bonds_of_the_Al_that_was_there_in_r2scan": "O at 1.78, O at 1.83, N at 1.93, O at 1.98, O at 2.00 Å", "the_host_cells_atoms_by_number_of_bonds_in_r2scan": {"Al": {"4": 36, "5": 11, "6": 1}, "N": {"3": 1, "4": 15}, "O": {"2": 4, "3": 42, "4": 2}}, "structure_before_relaxing_made_from_the_r2scan_host": {"lattice_angstrom": [[10.747, 0.063, -0.013], [0.063, 10.607, -0.083], [-0.013, -0.084, 10.771]], "positions_angstrom": {"Al1": [4.97, 9.15, 8.51], "Al2": [7.06, 2.81, 0.68], "Al3": [4.66, 8.44, 1.82], "Al4": [0.0, 4.82, 3.97], "Al5": [1.04, 0.52, 3.96], "Al6": [10.38, 3.43, 6.96], "Al7": [1.44, 8.41, 1.84], "Al8": [4.09, 1.99, 5.47], "Al9": [0.85, 1.63, 9.69], "Al10": [5.42, 4.84, 6.06], "Al11": [6.52, 3.32, 3.67], "Al12": [8.09, 8.86, 5.52], "Al13": [4.03, 7.39, 6.82], "Al14": [5.73, 10.06, 4.16], "Al15": [8.5, 2.11, 8.92], "Al16": [7.48, 10.3, 1.66], "Al17": [2.21, 3.86, 5.64], "Al18": [1.38, 2.98, 1.75], "Al19": [2.85, 3.93, 10.62], "Al20": [6.45, 6.98, 9.17], "Al21": [5.55, 5.58, 1.44], "Al22": [3.93, 1.57, 8.52], "Al23": [3.11, 9.58, 5.5], "Al24": [1.36, 7.62, 8.22], "Al25": [2.93, 4.55, 7.99], "Al26": [8.13, 5.8, 4.82], "Al27": [8.09, 5.38, 10.43], "Al28": [6.74, 0.98, 6.61], "Al29": [8.04, 4.92, 7.69], "Al30": [2.77, 5.56, 2.85], "Al31": [5.24, 0.34, 0.28], "Al32": [8.39, 7.1, 2.32], "Al33": [9.85, 7.68, 10.35], "Al34": [8.19, 9.63, 8.49], "Al35": [1.31, 1.1, 6.67], "Al36": [2.24, 10.04, 9.14], "Al37": [3.59, 6.93, 9.96], "Al38": [9.07, 2.25, 4.69], "Al39": [5.78, 6.73, 4.04], "Al40": [5.72, 4.04, 9.25], "Al41": [9.47, 7.08, 7.56], "Al42": [1.74, 6.68, 5.58], "Al43": [10.71, 9.27, 6.23], "Al44": [2.51, 0.35, 1.35], "Al45": [9.08, 4.17, 2.27], "Al46": [4.35, 2.81, 2.24], "Al47": [9.7, 10.02, 3.06], "N48": [9.24, 5.75, 3.33], "N49": [5.91, 3.66, 1.81], "N50": [2.95, 3.99, 1.75], "N51": [4.0, 3.32, 9.25], "N52": [6.61, 4.83, 4.68], "N53": [4.24, -0.02, 9.52], "N54": [9.12, 3.63, 8.21], "N55": [8.16, 6.39, 8.83], "N56": [1.42, 10.25, 5.49], "N57": [4.75, 7.25, 8.58], "N58": [3.85, 3.96, 6.37], "N59": [9.0, 8.8, 7.11], "N60": [6.22, 5.45, 10.39], "N61": [1.72, 5.2, 4.48], "N62": [1.32, 0.25, -0.03], "N63": [2.1, 1.23, 8.31], "O64": [7.52, 2.08, 5.53], "O65": [9.13, 9.28, 9.92], "O66": [1.01, 9.34, 7.9], "O67": [10.09, 1.07, 3.94], "O68": [2.93, 7.86, 5.21], "O69": [4.04, 9.2, 6.99], "O70": [0.74, 9.66, 2.88], "O71": [10.42, 1.7, 6.7], "O72": [3.06, 9.29, 1.68], "O73": [5.86, 9.45, 1.0], "O74": [5.13, 6.57, 5.79], "O75": [7.7, 0.71, 8.09], "O76": [1.78, 1.45, 2.58], "O77": [8.43, 8.83, 2.4], "O78": [6.71, 9.99, 5.69], "O79": [4.35, 7.02, 0.79], "O80": [6.93, 2.8, 9.66], "O81": [8.91, 5.81, 6.4], "O82": [6.84, 1.05, 0.6], "O83": [5.02, 1.48, 6.99], "O84": [0.05, 3.76, 2.51], "O85": [1.3, 4.02, 7.21], "O86": [2.51, 6.42, 7.27], "O87": [9.2, 0.27, 1.57], "O88": [2.66, 5.43, 9.67], "O89": [10.09, 3.72, 5.17], "O90": [0.35, 7.38, 6.38], "O91": [10.68, 6.99, 8.93], "O92": [6.71, 6.59, 2.32], "O93": [8.23, 2.95, 3.2], "O94": [8.49, 3.98, 0.65], "O95": [4.47, 5.87, 3.07], "O96": [2.22, 2.11, 5.33], "O97": [6.73, 0.32, 3.23], "O98": [5.18, 8.48, 3.53], "O99": [2.46, 8.22, 9.53], "O100": [0.21, 8.56, 0.61], "O101": [9.58, 9.32, 4.72], "O102": [4.84, 2.6, 3.97], "O103": [6.29, 4.57, 7.62], "O104": [1.75, 6.79, 2.25], "O105": [9.85, 1.3, 9.79], "O106": [1.32, 3.09, -0.06], "O107": [6.67, 8.85, 8.88], "O108": [7.43, 7.43, 4.73], "O109": [4.07, 1.28, 1.29], "O110": [8.97, 6.67, 0.65], "O111": [4.11, 0.18, 4.8], "Ni112": [10.29, 10.41, 0.1]}}, "gap_in_hse06_ev": 4.52, "gap_in_r2scan_ev": 3.7, "levels": [{"charges": "+1/0", "above_valence_edge_in_hse06_ev": 0.46, "below_conduction_edge_in_hse06_ev": 4.06, "above_valence_edge_in_r2scan_ev": 0.02, "notes_on_hse06": ["Here the spin changes on the atoms beside the Ni, and hardly on the Ni itself."]}, {"charges": "0/−1", "above_valence_edge_in_hse06_ev": 1.43, "below_conduction_edge_in_hse06_ev": 3.09, "above_valence_edge_in_r2scan_ev": 1.34}, {"charges": "−1/−2", "above_valence_edge_in_hse06_ev": 4.7, "below_conduction_edge_in_hse06_ev": -0.18, "above_valence_edge_in_r2scan_ev": 4.0, "notes_on_hse06": ["Here it lies above the conduction edge, so charge −2 is at best metastable."]}], "vertical_levels": [{"from_charge": "+1", "to_charge": "0", "above_valence_edge_in_hse06_ev": 1.91, "below_conduction_edge_in_hse06_ev": 2.61}, {"from_charge": "0", "to_charge": "−1", "above_valence_edge_in_hse06_ev": 2.66, "below_conduction_edge_in_hse06_ev": 1.86}, {"from_charge": "−1", "to_charge": "0", "above_valence_edge_in_hse06_ev": 0.39, "below_conduction_edge_in_hse06_ev": 4.13}, {"from_charge": "−2", "to_charge": "−1", "above_valence_edge_in_hse06_ev": 3.31, "below_conduction_edge_in_hse06_ev": 1.21}], "u_by_charge_in_hse06_ev": {"−1": 3.27}, "states_in_hse06": [{"charge": "+1", "unpaired_electrons": 2, "carriers": "on or beside the defect", "lowest_of_the_charges_tried_at_fermi_levels": "below 0.46 eV", "formation_energy_in_r2scan_ev": 5.9, "correction_included_in_hse06_ev": 0.27, "bonds_of_the_added_Ni": "O at 1.87, N at 1.88, O at 1.88, O at 1.97, O at 2.04 Å", "atoms_with_most_spin": [{"atom": "Ni112", "spin": 1.07}, {"atom": "O87", "spin": 0.82, "from_the_added_atom_angstrom": 2.0, "bonds": "Al at 1.88, Al at 1.92, Ni at 2.04 Å"}, {"atom": "O77", "spin": 0.22, "from_the_added_atom_angstrom": 3.5, "bonds": "Al at 1.78, Al at 1.85, Al at 1.91 Å"}, {"atom": "N62", "spin": -0.1, "from_the_added_atom_angstrom": 1.9, "bonds": "Al at 1.83, Al at 1.86, Ni at 1.88, Al at 1.92 Å"}], "other_minima": [{"uncorrected_energy_over_this_in_hse06_ev": -0.4, "unpaired_electrons": 4, "carriers": "some trapped elsewhere in the film"}, {"uncorrected_energy_over_this_in_hse06_ev": 0.61, "unpaired_electrons": 0}], "unpaired_electrons_tried_in_either_method": [0, 2, 4], "starts": {"HSE06": 3, "r²SCAN": 19}, "largest_force_ev_per_angstrom": 0.036, "relaxed_positions_of_atoms_that_moved_over_0.15_angstrom": {"O65": [8.99, 9.2, 10.0], "O87": [9.15, 0.09, 1.54], "Ni112": [10.44, 10.3, -0.12]}}, {"charge": "0", "unpaired_electrons": 1, "carriers": "on or beside the defect", "lowest_of_the_charges_tried_at_fermi_levels": "above 0.46 eV and below 1.43 eV", "formation_energy_in_r2scan_ev": 5.92, "bonds_of_the_added_Ni": "O at 1.90, N at 1.91, O at 1.91, O at 1.98, O at 1.99 Å", "atoms_with_most_spin": [{"atom": "Ni112", "spin": 1.03}, {"atom": "N62", "spin": -0.14, "from_the_added_atom_angstrom": 1.9, "bonds": "Al at 1.83, Al at 1.86, Ni at 1.91, Al at 1.91 Å"}, {"atom": "O87", "spin": 0.12, "from_the_added_atom_angstrom": 2.0, "bonds": "Al at 1.82, Al at 1.83, Ni at 1.98 Å"}], "other_minima": [{"uncorrected_energy_over_this_in_hse06_ev": 0.02, "unpaired_electrons": 3}], "unpaired_electrons_tried_in_either_method": [1, 3], "starts": {"HSE06": 2, "r²SCAN": 13}, "largest_force_ev_per_angstrom": 0.014, "relaxed_positions_of_atoms_that_moved_over_0.15_angstrom": {"O65": [8.96, 9.22, 10.01], "Ni112": [10.38, 10.36, -0.02]}}, {"charge": "−1", "unpaired_electrons": 2, "carriers": "on or beside the defect", "lowest_of_the_charges_tried_at_fermi_levels": "above 1.43 eV", "formation_energy_in_r2scan_ev": 7.26, "correction_included_in_hse06_ev": 0.15, "bonds_of_the_added_Ni": "O at 1.96, O at 1.99, N at 2.01, O at 2.12, O at 2.15 Å", "atoms_with_most_spin": [{"atom": "Ni112", "spin": 1.74}], "other_minima": [{"uncorrected_energy_over_this_in_hse06_ev": 0.07, "unpaired_electrons": 2}], "unpaired_electrons_tried_in_either_method": [0, 2], "starts": {"HSE06": 2, "r²SCAN": 12}, "largest_force_ev_per_angstrom": 0.025, "relaxed_positions_of_atoms_that_moved_over_0.15_angstrom": {"O65": [8.97, 9.18, 9.99], "O87": [9.08, 0.34, 1.65], "O100": [0.29, 8.41, 0.61], "O105": [9.88, 1.43, 9.71]}}, {"charge": "−2", "unpaired_electrons": 1, "carriers": "on or beside the defect", "formation_energy_in_r2scan_ev": 11.26, "correction_included_in_hse06_ev": 0.59, "bonds_of_the_added_Ni": "N at 1.97, O at 1.97, O at 2.04 Å", "atoms_with_most_spin": [{"atom": "Ni112", "spin": 0.97}], "other_minima": [{"uncorrected_energy_over_this_in_hse06_ev": 0.36, "unpaired_electrons": 3, "carriers": "some trapped elsewhere in the film"}], "unpaired_electrons_tried_in_either_method": [1, 3], "starts": {"HSE06": 2, "r²SCAN": 12}, "largest_force_ev_per_angstrom": 0.022, "relaxed_positions_of_atoms_that_moved_over_0.15_angstrom": {"Al24": [1.35, 7.53, 7.99], "Al33": [10.1, 7.65, 10.41], "Al41": [9.31, 7.1, 7.66], "Al42": [1.71, 6.95, 4.86], "N54": [8.99, 3.65, 8.02], "N62": [1.45, 0.16, -0.11], "O65": [9.22, 9.1, 9.97], "O66": [1.01, 9.27, 7.75], "O68": [3.05, 7.92, 5.31], "O71": [10.37, 1.76, 6.49], "O79": [4.21, 7.01, 0.84], "O87": [8.97, 0.39, 1.69], "O90": [0.49, 7.42, 6.04], "O97": [6.55, 0.33, 3.18], "O99": [2.43, 8.19, 9.36], "O100": [0.73, 7.57, 0.68], "O104": [1.94, 7.09, 3.03], "O105": [9.9, 1.56, 9.55], "Ni112": [10.39, 10.45, 0.29]}}]}